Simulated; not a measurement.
{"formula": "CaAl12", "space_group": "I4/mmm", "property": "plasma frequency and Fermi velocity", "method": {"name": "r²SCAN", "program": "The DFT code and BoltzTraP2 26.3.1", "known_error": "In our tests on 28 metals, its plasma frequencies missed the measured ones by 13% in the median and were mostly too high, most of all in the magnets Fe and FeSn, at 1.7 and 2.6 times the measured."}, "notes": ["BoltzTraP2 interpolated the bands from 1503 irreducible k-points. The sums over the Fermi surface are at 300 K, without spin–orbit coupling. The plasma frequency is Drude's, unscreened. All electrons are taken to have one mean free path λ, which isn't calculated. Correlations that make electrons heavier are left out."], "values": {"plasma_frequency_eV": 7.38, "rms_fermi_velocity_1e5_m_per_s": 9.53, "resistivity_times_mean_free_path_1e-16_ohm_m2": 9.11, "lowest_plasma_frequency_eV": 7.28, "highest_plasma_frequency_eV": 7.58, "resistivity_times_mean_free_path_along_best_axis_1e-16_ohm_m2": 8.68, "resistivity_times_mean_free_path_along_worst_axis_1e-16_ohm_m2": 9.35}, "structure": {"cell": {"a": 9.274, "c": 5.332}, "sites": [["Ca", "2a", 0, 0, 0], ["Al", "8f", 0.25, 0.25, 0.25], ["Al", "8i", 0.3547, 0, 0], ["Al", "8j", 0.2788, 0.5, 0]], "relaxed_in": "r²SCAN", "starting_structure": "a calculated one from the Alexandria database"}, "ground_state": {"method": "r²SCAN", "program": "dft", "energy_above_hull_meV_per_atom": 40, "magnetic_order": "none"}, "notes_on_the_results": {"notes": ["The plasma frequency is 7.28 eV in the ab plane and 7.58 along c, with a root mean square of 7.38. On their own k-mesh, these sums have 0.40 states per eV and atom at the Fermi level.", "The resistivity times λ is 9.35 × 10⁻¹⁶ Ω m² in the ab plane and 8.68 along c, with a harmonic mean of 9.11."]}, "run_times": {"this_property": ["r²SCAN single point with band energies (13 atoms, 180 k-points, bands at 42 k-points): 12 s on 4 vCPUs (AMD EPYC).", "r²SCAN single point with band energies, 8 runs (13 atoms, 180 k-points): from 7 s (bands at 110 k-points) to 26 s (bands at 1,503 k-points) on 16 vCPUs (AMD EPYC), summing to 94 s.", "BoltzTraP2, band interpolation and Boltzmann transport, 5 runs (13 atoms): from 12 s (9 bands, 42 irreducible k-points) to 34 s (10 bands, 1,503 irreducible k-points) on 4 vCPUs (Intel Xeon), summing to 1.8 min.", "Together these used 33 vCPU-minutes."]}}